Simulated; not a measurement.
{"formula": "HfCo4Ag", "space_group": "F-43m", "property": "electric field gradients and quadrupole couplings", "method": {"name": "r²SCAN", "program": "dft", "known_error": "In our tests on 74 crystals, none a known magnet or with a U, 83 quadrupole couplings lay typically 10% from the measured ones, but small ones can be far off, and in four salts with nearly degenerate d orbitals Fe's Mössbauer splittings were mostly 1.6 to 3 times too large."}, "notes": ["The gradients are for atoms at rest. Vzz is the tensor's principal value of largest size. A coupling is the size of eQVzz/h, for the isotope's tabulated quadrupole moment Q (Stone, IAEA, INDC(NDS)-0833, 2021).", "Spin–orbit coupling is left out, which can move the gradients at and beside Hf. In our tests it moved some heavy elements' by next to nothing, and Bi's in Bi₂Se₃ by over half.", "The gradients are those of the magnetic state, whose order, uneven filling of the orbitals or slight distortion can give a site a gradient or an asymmetry that the structure's symmetry forbids. Where it makes a site's atoms differ, the largest is given. An NQR line leaves out the hyperfine field of that order, which would split it.", "The remaining notes are on the crystal's structure and ground state.", "r²SCAN puts the magnetic metals Cr, Fe and Co too low in energy beside many of their compounds, so one that has been made can seem unstable, most of all where that element is among its competing phases.", "r²SCAN can give a metal moments that are too large, or that the real one lacks, and can choose the wrong order."], "values": {"sites": {"Hf": {"Vzz_1e21_V_per_m2": 0.0}, "Co": {"Vzz_1e21_V_per_m2": -3.25, "asymmetry": 0.0, "Vzz_axis": "along ⟨111⟩", "isotope": "59Co", "quadrupole_coupling_size_MHz": 33.0, "highest_NQR_line_MHz": 7.06}, "Ag": {"Vzz_1e21_V_per_m2": 0.0}}}, "structure": {"cell": {"a": 6.829}, "sites": [["Hf", "4a", 0, 0, 0], ["Co", "16e", 0.6257, 0.6257, 0.6257], ["Ag", "4c", 0.25, 0.25, 0.25]], "relaxed_in": "r²SCAN", "starting_structure": "a calculated one from the Alexandria database"}, "ground_state": {"method": "r²SCAN", "program": "dft", "energy_above_hull_meV_per_atom": 90, "magnetic_order": "ferromagnetic"}, "notes_on_the_results": {"notes": ["Among the atoms of Co, Vzz lies along 4 different directions.", "By Löwdin's projections, Co's d orbitals hold 7.77 electrons, and dxy + dx²−y² − (dxz + dyz)/2 − dz² is +0.09, with z along the axis of Vzz. These counts move charge from anions to cations, so they compare only between sites with like neighbours, and to about 0.03 electron. A positive imbalance makes Vzz more positive, but uneven p orbitals, which aren't counted, often outweigh it."]}, "run_times": {"this_property": ["r²SCAN single point with electric field gradients (6 atoms, 17×17×17 k-mesh, spin-polarised): 32 s on 16 vCPUs (AMD EPYC).", "r²SCAN single point with electric field gradients (6 atoms, 13×13×13 k-mesh, spin-polarised): 57 s on 4 vCPUs (AMD EPYC).", "r²SCAN single point (6 atoms, 10×10×10 k-mesh, spin-polarised): 41 s on 4 vCPUs (AMD EPYC).", "Together these used 15 vCPU-minutes."]}}